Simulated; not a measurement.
{"formula": "Sr5V3O13", "space_group": "P6_3/m", "property": "surface energy and band edges", "of": {"face": "(1 1 -2 1)", "termination": "half a plane of Sr6O2, with O at 0.41 Å beneath it as cut"}, "method": {"name": "r²SCAN on a slab", "program": "dft"}, "notes": ["Those differ slightly, which adds to the error of any difference between the runs, and can by itself fail a check.", "The cut leaves half of one plane on each side, and a face that ends in a whole plane can have very different values.", "The cut breaks 20.4 Sr–O (2.50 to 2.97 Å) bonds per nm², for the two new faces together.", "The slab is bare and stoichiometric. A learned potential (PET-OMat) chose its cut and starting positions, from which r²SCAN relaxed it, with its middle held.", "The remaining notes are on the crystal's structure and ground state.", "Where the moments lie on non-metals, the gap in r²SCAN can be far narrower than a hybrid functional's.", "r²SCAN can choose the wrong magnetic order, or give one to a crystal that really has none."], "values": {"surface_energy_J_per_m2": null, "ionisation_energy_eV": null, "electron_affinity_eV": null}, "structure": {"cell": {"a": 10.072, "c": 7.426}, "sites": [["Sr", "4f", "1/3", "2/3", 0.0014], ["Sr", "6h", 0.0097, 0.2561, 0.25], ["V", "6h", 0.3996, 0.3665, 0.25], ["O", "2a", 0, 0, 0.25], ["O", "6h", 0.1625, 0.6787, 0.25], ["O", "6h", 0.5327, 0.1292, 0.25], ["O", "12i", 0.094, 0.3433, 0.5669]], "relaxed_in": "r²SCAN", "starting_structure": "a calculated one from the Alexandria database", "slab": {"atoms": 210, "thickness_A": 20.8, "surface_cell": {"a": 12.51, "b": 12.51, "gamma": 88.4}}}, "ground_state": {"method": "r²SCAN", "program": "dft", "energy_above_hull_meV_per_atom": 20, "magnetic_order": "antiferromagnetic"}, "notes_on_the_results": {"notes": ["The slab, or the cell that it's set against, may not have kept the crystal's state of spins and orbitals, since the slab has under a quarter of that cell's gap. More than 3.5 Å below the face, neighbouring atoms move 0.5 Å against each other as the slab relaxes, so it may no longer be a piece of this crystal. So its figures are unreliable, and none is given as a value."], "on_the_method": {"known_error": "None applies, since it gives no value."}}, "run_times": {"this_property": ["The learned potential PET-OMat, first guess at the structure, which DFT may not use (42 atoms): 9 s on 4 vCPUs (Intel Xeon).", "The learned potential PET-OMat, screening and relaxations of candidate slabs, 5 runs: from 11 s (at most 96 atoms) to 29 min (at most 200 atoms, 9 faces) on 16 vCPUs (AMD EPYC), summing to 53 min.", "r²SCAN relaxation in a fixed cell, 4 runs (spin-polarised, cell with vacuum): from 92 s (84 atoms, 4 k-points, 7 steps) to 6.5 min (126 atoms, 4 k-points, 10 steps) on 16 vCPUs (AMD EPYC), summing to 14 min.", "r²SCAN relaxation in a fixed cell (126 atoms, 4 k-points, spin-polarised, cell with vacuum, 13 steps): 94 min on 16 vCPUs (AMD EPYC).", "r²SCAN single point, 2 runs (spin-polarised): 4 s (42 atoms, 81 k-points) and 17 s (126 atoms, 9 k-points, cell with vacuum) on one H100 GPU.", "r²SCAN single point, 3 runs (spin-polarised): from 92 s (84 atoms, 4 k-points, cell with vacuum) to 3.7 min (84 atoms, 36 k-points, cell with vacuum) on 16 vCPUs (AMD EPYC), summing to 7.0 min.", "r²SCAN single point (42 atoms, 20 k-points, spin-polarised): 1.7 min on 4 vCPUs (AMD EPYC).", "r²SCAN relaxation in a fixed cell, 2 runs (4 k-points, spin-polarised, cell with vacuum): 7.0 min (126 atoms, 6 steps) and 47 min (210 atoms, 12 steps) on 16 vCPUs (Intel Xeon).", "r²SCAN single point (210 atoms, 9 k-points, spin-polarised, cell with vacuum): 17 min on 32 vCPUs (Intel Xeon).", "r²SCAN single point, 2 runs (spin-polarised, cell with vacuum): 38 s (84 atoms, 2 k-points) and 4.1 min (126 atoms, 4 k-points) on 16 vCPUs (AMD EPYC).", "r²SCAN single point with band energies (210 atoms, 9 k-points, bands at 14 k-points, spin-polarised, cell with vacuum): 22 min on 32 vCPUs (Intel Xeon).", "r²SCAN single point with band energies, 2 runs (spin-polarised): 15 s (42 atoms, 12 k-points, bands at 1 k-point) and 20 min (126 atoms, 4 k-points, bands at 14 k-points, cell with vacuum) on 16 vCPUs (Intel Xeon).", "HSE06 single point with band energies (42 atoms, 12 k-points, bands at 1 k-point, spin-polarised): 93 s on 32 vCPUs (Intel Xeon).", "HSE06 single point (84 atoms, 2 k-points, spin-polarised, cell with vacuum): 3.1 min on 16 vCPUs (AMD EPYC).", "Together these used 88 vCPU-hours and 21 s of an H100.", "These runs were for 3 cuts of its faces together."]}}